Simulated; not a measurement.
{"formula": "Al(OH)2Br·2H2O", "space_group": "C2/c", "property": "Bader charges", "method": {"name": "r²SCAN+rVV10, with Bader's analysis of the density", "program": "our DFT code", "known_error": "In our tests on over 100 crystals, our DFT code's and VASP's mean charges of an element differed by 0.01 e in the median, and by about 0.3 e at most, in perchlorates, where our DFT code's match a calculation with all the electrons."}, "notes": ["Sites are numbered by element in the order of the structure's list, and are given only where an element's atoms differ by 0.05 e or more.", "A Bader charge is not an oxidation state: in a salt it's usually smaller, and in an alloy it also counts how the atoms share the space.", "Our own script averages the atoms' charges, and gives any maximum of the density on a bond between two like atoms of a non-metal or metalloid to those atoms.", "The remaining notes are on the crystal's structure and ground state.", "The gap in r²SCAN+rVV10 is typically 20 to 30% too narrow, by our tests."], "values": {"mean_charges_e": {"Al": 2.61, "O": -1.39, "H": 0.61, "Br": -0.71}, "charges_of_unlike_sites_e": {"O1": -1.49, "O2": -1.3}, "mean_basin_volumes_Å3": {"Al": 3.1, "O": 16.5, "H": 2.3, "Br": 42.8}}, "structure": {"cell": {"a": 9.068, "b": 13.169, "c": 5.142, "beta": 122.93}, "sites": [["Al", "4e", 0, 0.0502, 0.25], ["O", "8f", 0.1312, 0.0403, 0.6764], ["O", "8f", 0.1448, 0.1639, 0.2708], ["H", "8f", 0.0902, 0.2162, 0.1094], ["H", "8f", 0.2387, 0.0741, 0.8272], ["H", "8f", 0.2424, 0.3507, 0.7038], ["Br", "4e", 0, 0.6553, 0.25]], "relaxed_in": "r²SCAN+rVV10", "starting_structure": "a calculated one from the Alexandria database"}, "ground_state": {"method": "r²SCAN+rVV10", "program": "our DFT code", "energy_above_hull_meV_per_atom": 3, "magnetic_order": "none"}, "notes_on_the_results": {"notes": ["The basins leave out 3% of the cell, where the density is under 0.001 electrons per bohr³."]}, "run_times": {"this_property": ["Our DFT code, r²SCAN+rVV10 single point with Bader charges (24 atoms, 160 k-points): 21 s on 16 vCPUs (Intel Xeon)."]}}